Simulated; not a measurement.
{"material": "amorphous Hf₈₃Al₁₇ oxynitride with 5% N", "nominal_atomic_percent": {"Al": 5.93, "Hf": 28.94, "N": 3.26, "O": 61.88}, "how_its_cells_were_made": "The learned potential PET-MAD-S 1.6 cooled 6 melts of about 100 atoms (starting temperature 4300 to 4500 K) at 95 to 99 K/ps, with its pressure corrected to DFT's, to 45% of their starting temperature, and then to 300 K in a few ps. VASP, in r²SCAN+rVV10 without spin, then relaxed each glass's atoms and volume at 0 K. Springs kept the hot anions from pairing. So fast a quench leaves more disorder than a real glass has, and the composition may really crystallise or unmix.", "cell": "Number 3 of 6. One cell's values scatter about the glass's.", "atoms_in_the_cell": {"Al": 6, "Hf": 29, "N": 4, "O": 61}, "structure": {"method": "A learned potential's quench, last relaxed in r²SCAN+rVV10 by our DFT code.", "cubic_cell_side_angstrom": 10.605, "positions_angstrom": {"Al": [[3.21, 5.89, 7.32], [5.51, 9.76, 3.02], [6.83, 6.97, 2.34], [8.05, 8.7, 4.41], [6.51, 6.93, 8.04], [2.16, 3.22, 2.25]], "Hf": [[2.0, 3.04, 7.13], [0.45, 9.37, 10.18], [9.25, 0.07, 2.16], [0.89, 2.0, 10.44], [4.7, 0.29, 7.86], [7.35, 8.87, 10.59], [3.05, 8.26, 2.53], [0.96, 5.42, 9.91], [7.68, 1.79, 0.02], [7.52, 5.38, 5.23], [10.11, 7.35, 1.82], [8.24, 9.91, 7.61], [2.76, 0.9, 4.67], [4.87, 8.17, 5.93], [3.93, 5.39, 1.2], [5.49, 3.45, 8.36], [9.35, 2.17, 5.15], [1.57, 9.98, 7.53], [6.88, 5.46, 10.46], [9.86, 7.36, 7.78], [3.89, 7.99, 9.49], [0.3, 9.07, 4.79], [4.35, 0.97, 0.54], [6.25, 3.54, 2.8], [9.18, 3.47, 8.02], [6.41, 0.94, 5.37], [0.41, 5.32, 4.9], [9.41, 3.9, 2.06], [3.59, 4.76, 4.51]], "N": [[6.1, 9.81, 6.69], [0.01, 2.75, 6.67], [7.99, 7.96, 8.46], [10.18, 9.52, 8.28]], "O": [[7.44, 7.15, 3.94], [7.23, 2.29, 4.09], [1.77, 4.46, 3.62], [6.51, 6.85, 6.23], [9.39, 6.06, 5.98], [7.86, 4.78, 3.22], [2.06, 9.4, 3.84], [2.17, 4.69, 0.8], [1.36, 3.53, 9.07], [2.09, 1.69, 3.17], [0.1, 7.29, 9.7], [7.34, 2.78, 8.85], [0.19, 0.35, 0.93], [2.88, 1.13, 7.23], [7.05, 10.05, 3.93], [7.73, 3.9, 0.76], [0.33, 6.96, 3.74], [4.06, 3.77, 2.6], [9.85, 0.57, 4.02], [3.04, 2.87, 5.33], [10.3, 5.48, 1.11], [5.65, 4.53, 4.55], [5.07, 4.53, 10.22], [8.24, 0.97, 6.37], [1.08, 0.1, 5.72], [9.39, 8.82, 3.21], [6.27, 8.53, 1.82], [5.49, 1.94, 6.86], [5.99, 7.33, 9.93], [4.79, 1.82, 9.33], [3.88, 4.25, 7.48], [9.29, 8.95, 0.67], [3.67, 6.46, 5.66], [2.17, 8.85, 9.25], [5.91, 5.58, 1.8], [9.93, 3.82, 4.06], [7.45, 0.03, 9.32], [1.74, 5.07, 6.41], [9.56, 2.33, 9.78], [7.46, 0.01, 1.13], [3.52, 9.3, 7.01], [4.67, 8.49, 3.97], [2.53, 6.24, 8.93], [5.85, 2.05, 1.29], [4.74, 0.57, 4.19], [4.11, 10.01, 1.85], [1.21, 8.26, 1.4], [4.67, 7.07, 7.84], [0.5, 3.0, 1.57], [4.7, 9.89, 9.72], [8.03, 6.84, 1.02], [0.88, 8.1, 6.48], [2.78, 2.07, 0.74], [8.06, 3.72, 6.29], [6.81, 5.21, 8.43], [3.65, 7.34, 0.71], [9.88, 5.23, 8.6], [1.37, 0.52, 9.24], [8.73, 2.0, 1.83], [3.46, 6.33, 3.0], [9.0, 8.87, 5.84]]}}, "density": {"method": "The volume that VASP's r²SCAN+rVV10 gave after the learned potential's quench.", "known_error": "It was 4% from the measured density (root mean square) in 45 oxide glasses and dense films.", "g_per_cm3": 8.87}, "thermal_conductivity": {"method": "Calculated by the harmonic theory of Allen and Feldman, in r²SCAN+rVV10 without spin, by our plane-wave PAW DFT code. That relaxed the cell's atoms again at its volume, to 0.003 eV/Å, and found its force constants by perturbation theory, at 500 eV and Γ. They were interpolated to 4×4×4 wavevectors, with the long-ranged forces of the Born charges. A mode's diffusivity sums its couplings to the others by the heat flux, and we gave that sum's delta function a Gaussian's standard deviation of 1.2 meV, which is four spacings of the lower half of the modes. The modes have Bose–Einstein statistics, and the structure is frozen at every temperature. Anharmonicity, the long free paths of sound waves, any electrons' heat and a film's interfaces are left out.", "known_error": "It usually reads low, and it failed its check on films. For about 55 bulk oxide glasses at room temperature, it gave a median 0.8 of the measured value, and 0.65 to 1.1 for eight in ten. About a quarter of those were measured as diffusivities, which we multiplied by our own heat capacities. For 19 oxide and nitride films the median was 0.8 too, but that range was 0.5 to 1.6, and it predicted the changes between one laboratory's films no better than assuming none. In–Zn and In–Ga–Zn oxides read 0.45 to 0.75, and no oxide of Hf or Zr could be checked. Other temperatures are nearly unchecked, and the cold values can be much lower still, as Si₃N₄'s was at 100 K.", "at_300_k_w_per_m_k": 0.899, "along_x_y_and_z_at_300_k_w_per_m_k": [0.841, 0.935, 0.919], "by_temperature_w_per_m_k": {"100 K": 0.426, "150 K": 0.596, "200 K": 0.728, "250 K": 0.827, "300 K": 0.899, "400 K": 0.99, "500 K": 1.04, "600 K": 1.07}}, "dielectric_response": {"method": "Perturbation theory in r²SCAN+rVV10 by our DFT code, on a shifted 2×2×2 mesh, with the ions' part from the harmonic modes at Γ. One soft mode can dominate that part in a cell.", "known_error": "These weren't themselves checked against measurements. In 356 oxide cells both constants were a median 2% above those of a method in VASP, whose static constant erred by about 25% against measured oxides. That one was 1.6 to 1.8 times too high for five of nine films with much La or Zr, and only 0.4 to 0.6 of the four highest measured constants, those of Nb₂O₅, SrTa₂O₆, LaLuO₃ and a bismuth borate.", "electronic_dielectric_constant": 4.44, "static_dielectric_constant": 19.7, "mean_born_charges_e": {"Al": 3.07, "Hf": 5.01, "N": -3.05, "O": -2.48}}, "run_times": ["r²SCAN+rVV10 relaxation, perturbation theory with a field and Allen–Feldman sums in our DFT code (100 atoms): 857 s on 16 vCPUs (AMD EPYC)."]}